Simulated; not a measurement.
{"formula": "BaMnS2", "space_group": "Pnma", "property": "effective masses", "method": {"name": "r²SCAN+rVV10 without spin–orbit coupling or phonons, as the bare bands' conductivity masses, averaged over each edge's carriers at 300 K", "program": "The DFT code and BoltzTraP2 26.3.1", "known_error": "We have no test on magnets, whose masses depend strongly on the functional."}, "notes": ["A carrier's mass is the harmonic mean over directions.", "The distance to the next band is the least at one k-point, among the states within 0.1 eV of the edge.", "The moments are held in their order, which a real crystal may have lost at 300 K. Another order, even of nearly the same energy, can halve or double a heavy mass.", "The remaining notes are on the crystal's structure and ground state.", "Without a U, the gap in r²SCAN+rVV10 of a compound with moments on an open d shell can be several times too narrow.", "r²SCAN+rVV10 can choose the wrong magnetic order, or give one to a crystal that really has none."], "structure": {"cell": {"a": 6.96, "b": 4.102, "c": 13.968}, "sites": [["Ba", "4c", 0.2487, 0.25, 0.1261], ["Mn", "4c", 0.2506, 0.25, 0.8626], ["S", "4c", 0.001, 0.25, 0.7497], ["S", "4c", 0.2502, 0.25, 0.451]], "relaxed_in": "r²SCAN+rVV10", "starting_structure": "a calculated one from the Materials Project"}, "values": {"electron_mass_mₑ": 0.72, "electron_masses_by_direction_mₑ": {"along b": 0.45, "along c": 0.86, "along a": 1.2}, "electron_density_of_states_mass_mₑ": 0.76, "effective_density_of_conduction_states_at_300_K_per_cm3": 1.7e+19, "distance_to_the_next_conduction_band_of_its_spin_eV": 0.29, "hole_mass_mₑ": 2.2, "hole_masses_by_direction_mₑ": {"along a": 0.85, "along b": 8.6, "along c": 13}, "hole_density_of_states_mass_mₑ": 3.8, "effective_density_of_valence_states_at_300_K_per_cm3": 1.9e+20, "distance_to_the_next_valence_band_of_its_spin_eV": 0.0}, "ground_state": {"method": "r²SCAN+rVV10", "program": "dft", "energy_above_hull_meV_per_atom": 0, "magnetic_order": "antiferromagnetic"}, "notes_on_the_results": {"notes": ["The magnetic cell is twice as large as the crystal's primitive cell. That folds the bands, so the next band can be the same one, brought from another wavevector.", "The remaining notes are on the crystal's structure and ground state.", "The crystal's structure is within 0.1 Å of space group Cmcm."]}, "run_times": {"this_property": ["r²SCAN+rVV10 single point with band energies, 8 runs (32 atoms, 48 k-points, spin-polarised): from 2.3 min (bands at 65 k-points) to 20 min (bands at 160 k-points) on 16 vCPUs, summing to 84 min.", "BoltzTraP2, band interpolation and Boltzmann transport (32 atoms, 22 bands, 476 irreducible k-points): 14 s on 4 vCPUs (Intel Xeon).", "Together these used 22 vCPU-hours."]}}